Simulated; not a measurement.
{"formula": "Nb6Fe7", "space_group": "R-3m", "property": "pair of antisites", "of": {"defect": "Fe and Nb on each other's sites", "charge": 0}, "method": {"name": "r²SCAN supercell, relaxed in a fixed cell", "program": "dft", "known_error": "It wasn't checked against measurement; in our tests larger cells changed it by up to 0.52 eV, and may change it by more where the two atoms aren't neighbours or leave their sites."}, "notes": ["Two nearby atoms of unlike elements, from among Fe and Nb, were exchanged in an antiferromagnetic supercell of 104 atoms that repeats every 9.8 Å, and all atoms were relaxed in the fixed cell.", "An element's sites are numbered in the order in which the structure lists them.", "The remaining notes are on the crystal's structure and ground state.", "r²SCAN can give a metal moments that are too large, or that the real one lacks, and can choose the wrong order."], "values": {"energy_to_exchange_two_nearby_atoms_eV": 0.5}, "structure": {"cell": {"a": 4.924, "c": 26.894}, "sites": [["Nb", "6c", 0, 0, 0.1683], ["Nb", "6c", 0, 0, 0.3491], ["Nb", "6c", 0, 0, 0.4528], ["Fe", "3a", 0, 0, 0], ["Fe", "18h", 0.1673, 0.8327, 0.9252]], "relaxed_in": "r²SCAN", "starting_structure": "a calculated one from the Materials Project"}, "ground_state": {"method": "r²SCAN", "program": "dft", "energy_above_hull_meV_per_atom": 0, "magnetic_order": "antiferromagnetic"}, "notes_on_the_results": {"notes": ["The cheapest pair is Fe1–Nb3 (4.29 Å), whose exchange takes 0.50 eV.", "The mean distance to the atoms that were nearest to each site goes from 2.47 to 2.54 Å with Nb on Fe1's site (6 Fe) and from 2.72 to 2.67 Å with Fe on Nb3's site (2 Nb and 6 Fe, which end at 2.45 to 2.73 Å).", "The exchanged atoms' moments: Nb +0.4 μB, against +0.1 on its own site; Fe −2.8 μB, against −2.7 on its own site. Each is counted in a sphere whose size follows the atom's shortest bond, so part of a change can come from that. It has a net moment of 0.91 μB.", "A learned potential (PET-OMat) gave DFT its first guesses, and found no other low minimum by pushing the atoms around this pair, leaving aside any in which it goes back. Also relaxed: Fe2–Nb3 (2.74 Å), 0.20 eV higher; Fe1–Nb2 (2.87 Å), 0.28 eV higher; Fe2–Nb2 (2.82 Å), 0.45 eV higher; Fe1–Nb1 (4.53 Å), 0.86 eV higher; Fe2–Nb1 (2.89 Å), 1.02 eV higher; Fe2–Nb1 (2.81 Å), 1.12 eV higher. That comparison is only on the relaxation's coarser k-points. A further pair was relaxed only with that potential, which puts Fe2–Nb2 (2.93 Å) higher, though it can misrank them."]}, "run_times": {"this_property": ["The learned potential PET-OMat, relaxations of a supercell with an antisite pair (104 atoms, 8 defect positions): 46 s on 16 vCPUs (AMD EPYC).", "r²SCAN relaxation in a fixed cell, 10 runs (104 atoms, 16 k-points, spin-polarised): from 2.4 min to 7.4 min (both of those: 5 steps) on 16 vCPUs (AMD EPYC), summing to 44 min.", "r²SCAN single point, 23 runs (spin-polarised): from 13 s (26 atoms, 64 k-points) to 5.2 min (104 atoms, 16 k-points) on 16 vCPUs (AMD EPYC), summing to 67 min.", "r²SCAN single point (104 atoms, 108 k-points, spin-polarised): 9.4 min on 32 vCPUs (Intel Xeon).", "Together these used 35 vCPU-hours.", "Its runs, timed or not, include those on the perfect crystal."]}}